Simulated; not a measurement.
{"formula": "Bi3GaO6", "space_group": "Cmc2_1", "property": "Bader charges", "method": {"name": "r²SCAN, with Bader's analysis of the density", "program": "our DFT code", "known_error": "In our tests on over 100 crystals, our DFT code's and VASP's mean charges of an element differed by 0.01 e in the median, and by about 0.3 e at most, in perchlorates, where our DFT code's match a calculation with all the electrons."}, "notes": ["A Bader charge is not an oxidation state: in a salt it's usually smaller, and in an alloy it also counts how the atoms share the space.", "Our own script averages the atoms' charges, and gives any maximum of the density on a bond between two like atoms of a non-metal or metalloid to those atoms.", "The values leave out spin–orbit coupling.", "The remaining notes are on the crystal's structure and ground state.", "With spin–orbit coupling a gap in r²SCAN is usually too narrow, so it needn't be nearer the real one than the gap without."], "values": {"mean_charges_e": {"Bi": 1.95, "Ga": 1.86, "O": -1.28}, "mean_basin_volumes_Å3": {"Bi": 18.7, "Ga": 9.6, "O": 14.7}}, "structure": {"cell": {"a": 9.516, "b": 11.87, "c": 5.447}, "sites": [["Bi", "4a", 0, 0.1005, 0], ["Bi", "8b", 0.1917, 0.3828, -0.0135], ["Ga", "4a", 0, 0.3047, 0.5409], ["O", "4a", 0, 0.276, 0.2131], ["O", "4a", 0, 0.4395, 0.7151], ["O", "8b", 0.1494, 0.0334, 0.2598], ["O", "8b", 0.1634, 0.2492, 0.6943]], "relaxed_in": "r²SCAN", "starting_structure": "a calculated one from the Alexandria database"}, "ground_state": {"method": "r²SCAN", "program": "our DFT code", "energy_above_hull_meV_per_atom": 58, "magnetic_order": "none"}, "notes_on_the_results": {"notes": ["The remaining notes are on the crystal's structure and ground state.", "Without spin–orbit coupling, a wide gap in r²SCAN of an oxide of Bi is typically within about 10% of the measured edge of absorption."]}, "run_times": {"this_property": ["Our DFT code, r²SCAN single point with Bader charges (20 atoms, 120 k-points): 37 s on 4 vCPUs (AMD EPYC)."]}}